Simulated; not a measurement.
{"formula": "BaCa(CO3)2", "space_group": "P2_1/m", "property": "refractive index and optical absorption", "method": {"name": "r²SCAN by independent particles, moved to HSE06's gap, without excitons, local fields, phonons or spin–orbit coupling", "program": "dft", "known_error": "In our tests on 54 crystals with direct gaps over 1.2 eV, it missed the refractive index measured below the gap by 3% on average, while Abbe numbers were about a quarter too high, and absorption near the edge was often only half the measured."}, "notes": ["Local fields, which are strong in a molecule or a molecular ion, would lower the index most along its bonds, and can halve the birefringence, though they hardly changed a carbonate's.", "The onsets share the error of HSE06's gap. In our tests on 19 crystals other than halides to which it gave over 6 eV, HSE06 missed the measured gap, mostly an edge of absorption, by 0.65 eV on average, and was usually too narrow.", "Coordinates of k are in the reciprocal axes of the conventional cell.", "The remaining notes are on the crystal's structure and ground state.", "The gap in r²SCAN is typically 20 to 30% too narrow, by our tests."], "values": {"refractive_index_at_long_wavelengths": 1.65, "electronic_permittivity": 2.73, "refractive_index_at_589_nm": 1.67, "refractive_index_at_589_nm_by_polarisation": {"at 41° from c": 1.56, "along b": 1.71, "at 25° from a": 1.72}, "birefringence_at_long_wavelengths": 0.147, "birefringence_at_589_nm": 0.154, "abbe_number": 66, "onset_of_direct_absorption_at_1_per_μm_eV": 7.45, "onset_above_band_gap_eV": 0.73, "onset_of_direct_absorption_at_10_per_μm_eV": 8.2, "direct_absorption_at_589_nm_per_μm": 0, "efficiency_of_an_ideal_solar_cell_0.5_μm_thick_by_direct_absorption_percent": 0.0}, "measured": ["Measured: refractive index 1.525 (barytocalcite, at 589 nm, least principal value).", "Measured: refractive index 1.686 (at 589 nm, greatest principal value, mineralogical optical data).", "Measured: refractive index 1.684 (barytocalcite, at 589 nm, middle principal value).", "Measured: refractive index 1.525 (at 589 nm, least principal value, mineralogical optical data).", "Measured: refractive index 1.686 (barytocalcite, at 589 nm, greatest principal value)."], "structure": {"cell": {"a": 6.541, "b": 5.249, "c": 8.093, "beta": 106.22}, "sites": [["Ba", "2e", 0.2102, 0.25, 0.3518], ["Ca", "2e", 0.3038, 0.25, 0.8767], ["C", "2e", 0.7478, 0.25, 0.399], ["C", "2e", 0.7531, 0.25, 0.8854], ["O", "2e", 0.6402, 0.25, 0.5086], ["O", "2e", 0.9374, 0.25, 0.8638], ["O", "4f", 0.1923, 0.5382, 0.6538], ["O", "4f", 0.3475, 0.5394, 0.1063]], "relaxed_in": "r²SCAN", "starting_structure": "a calculated one from the Materials Project"}, "ground_state": {"method": "r²SCAN", "program": "dft", "energy_above_hull_meV_per_atom": 0, "magnetic_order": "none"}, "notes_on_the_results": {"notes": ["Every transition is moved up by 1.33 eV, which makes the least direct gap 6.77 eV, as in HSE06. The band gap in HSE06 is 6.72 eV, and without phonons nothing is absorbed between the two.", "The transition across r²SCAN's least direct gap, at the zone-boundary point k = (0.5, 0, −0.5), is forbidden or nearly so: its Kane energy 2|p|²/m is under 0.01 eV. The first transition at that point whose mean Kane energy is 1 eV or more lies 1.89 eV higher.", "Direct absorption that is under 1 per μm, but can still matter in a thick piece, begins at the least direct gap of 6.77 eV.", "Some polarisation reaches 1 per μm at 7.33 eV, and at 7.78 eV all of them do, a spread of 0.45 eV. The first polarisation lies along b and the last at 48° from c, 90° apart.", "Up to 14 eV, the mean ε₂, smoothed, has a peak of 5.0 at 9.1 eV.", "The remaining notes are on the crystal's structure and ground state.", "The crystal's relaxation began in space group P2_1 with 20 atoms in the primitive cell, and ended within 0.03 Å of the higher symmetry of space group P2_1/m."]}, "run_times": {"this_property": ["HSE06 single point with band energies (20 atoms, 24 k-points, bands at 3 k-points): 19 s on 16 vCPUs (AMD EPYC).", "r²SCAN single point with independent-particle optics, 2 runs (20 atoms, 72 k-points): 15 s (1 k-point for the optics, 58 empty bands) and 9.5 min (79 empty bands) on 4 vCPUs (AMD EPYC).", "Together these used 44 vCPU-minutes."]}}